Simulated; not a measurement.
{"formula": "Li3CuU2Se6", "space_group": "P-1", "property": "band gap", "method": {"name": "HSE06, without phonons or spin–orbit coupling", "program": "dft", "known_error": "We have no test on such magnets, and in our tests on four magnetic dioxides of actinides HSE06 missed the measured gap by 0.3 eV on average."}, "notes": ["The least direct gap is taken within one spin.", "HSE06's band edges were sought on its k-mesh, at points where the ground state's bands lie at or near their edges, and where its own levels pointed to a narrower gap. So a place that symmetry doesn't fix is usually taken from those bands, and is only rough.", "HSE06 with spin–orbit coupling isn't set up here for magnets.", "Spin–orbit coupling, which is left out, splits a partly filled f shell, and may change this gap markedly.", "Coordinates of k are in the reciprocal axes of the conventional cell.", "The remaining notes are on the crystal's structure and ground state.", "A partly filled 5f shell has several states in r²SCAN, and a calculation can end in one that is up to 0.1 eV per atom above the lowest, with another gap and another ranking of the magnetic orders. An order of the 5f electrons can distort a crystal far more here than it really does: in our tests it strained a cubic one by 3.5%.", "The ground state's moments on uranium are the spins alone, without the orbital moments that spin–orbit coupling brings. The real moments on uranium, and their order, may be quite different, or they may vanish.", "r²SCAN puts the filled 5f levels of uranium too high and the empty ones too low, which can close a gap, and then makes its magnetic order unreliable.", "r²SCAN can give a metal moments that are too large, or that the real one lacks, and can choose the wrong order."], "caution": "The crystal's structure or ground state is in some doubt; see the notes after the results.", "values": {"band_gap_eV": 1.99, "gap_type": "indirect", "valence_top_at": "Γ", "conduction_bottom_at": "near k = (0.17, 0, 0.5)", "least_direct_gap_eV": 2.04, "least_direct_gap_at": "zone-boundary point k = (0, 0, 0.5)", "band_gap_with_spin_orbit_eV": null}, "structure": {"cell": {"a": 7.177, "b": 7.939, "c": 10.629, "alpha": 80.23, "beta": 77.9, "gamma": 73.29}, "sites": [["Li", "2i", 0.2105, 0.4261, 0.0927], ["Li", "2i", 0.2249, 0.0866, 0.4286], ["Li", "2i", 0.229, 0.7653, 0.7491], ["Cu", "2i", 0.4491, 0.2021, 0.7249], ["U", "2i", 0.2458, 0.5812, 0.4195], ["U", "2i", 0.2465, 0.9205, 0.0814], ["Se", "2i", 0.0072, 0.4065, 0.3412], ["Se", "2i", 0.0143, 0.7516, 0.9873], ["Se", "2i", 0.0163, 0.914, 0.3312], ["Se", "2i", 0.484, 0.5836, 0.1688], ["Se", "2i", 0.4917, 0.7524, 0.506], ["Se", "2i", 0.4956, 0.0899, 0.1636]], "relaxed_in": "r²SCAN", "starting_structure": "a calculated one from the Alexandria database"}, "ground_state": {"method": "r²SCAN", "program": "dft", "energy_above_hull_meV_per_atom": 33, "band_gap_eV": 0.0, "band_gap_with_spin_orbit_eV": 0.0, "magnetic_order": "ferromagnetic", "kind_of_order_is_decided_in_this_method": false}, "notes_on_the_results": {"notes": ["Both edges belong to the majority spin.", "The structure was relaxed as a metal's, since r²SCAN leaves it no gap.", "The remaining notes are on the crystal's structure and ground state.", "The crystal's relaxation began in space group C2/m with 12 atoms in the primitive cell, and didn't keep that symmetry.", "The magnetic order is undecided, since an order that lay near or below parallel spins in rougher runs has no final run on this structure.", "The gap depends on the magnetic order: on the k-points of the final runs in r²SCAN, an order with opposed spins at +19.1 meV per U has a gap of about 0.4 eV, where the given order has none.", "The ground state's bands, in r²SCAN, touch or overlap only slightly, and that functional can close a real gap."]}, "run_times": {"this_property": ["HSE06 single point with band energies, 2 runs (24 atoms, 24 k-points, bands at 9 k-points, spin-polarised): 2.6 to 2.9 h each on 32 vCPUs (AMD EPYC).", "PBEsol+U single point, 2 runs (24 atoms, 6 k-points, spin-polarised): 17 s to 4.8 min each on 4 vCPUs (AMD EPYC).", "PBEsol+U search for the lowest filling of the orbitals (24 atoms, 6 k-points, spin-polarised, light settings): 5.8 min on 4 vCPUs (AMD EPYC).", "Together these used 179 vCPU-hours."]}}